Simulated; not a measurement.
{"formula": "TiSnO4", "space_group": "I4_1md", "property": "second-order optical susceptibility", "method": {"name": "r²SCAN perturbation theory to third order, for the electrons at low frequency with the ions held", "program": "The DFT code, with our own scripts for the figures over directions", "known_error": "In our tests on 17 crystals with gaps over 1.5 eV in r²SCAN, a main entry was typically 15% from the one measured with infrared light and at worst 3 times it, in NaNO₂, and small entries were far rougher."}, "notes": ["The response has local fields but no excitons, and keeps r²SCAN's own gap, which is about 2.2 eV on its k-mesh, though a mesh can miss the band edges.", "d is half of χ⁽²⁾, in Voigt's notation with x, y and z along a, b and c. Symmetry, and Kleinman's at low frequency, gives the entries that aren't listed, and all change sign in the inverted crystal.", "A powder's d is Kurtz and Perry's root mean square over orientations, which ignores phase matching. The largest d is a size, without its sign.", "Where a cation has a lone pair, as Pb, Bi and Sn can, r²SCAN can greatly overstate the polar distortion, as it did in PbTiO₃ and Sn₂P₂S₆.", "The values leave out spin–orbit coupling.", "The remaining notes are on the crystal's structure and ground state.", "The gap in r²SCAN is typically 20 to 30% too narrow, by our tests."], "structure": {"cell": {"a": 6.618, "c": 6.177}, "sites": [["Ti", "4a", 0, 0, 0], ["Sn", "4a", 0, 0, 0.4978], ["O", "8b", 0, 0.1932, 0.7589], ["O", "8b", 0, 0.1965, 0.2363]], "relaxed_in": "r²SCAN", "starting_structure": "a calculated one from the Alexandria database"}, "values": {"powder_d_pm_per_V": 1.44, "largest_d_with_pump_and_harmonic_polarised_alike_pm_per_V": 3.53, "light_polarised_for_that_d": "along c", "d_pm_per_V": {"d33": 3.53, "d31": -0.54}, "refractive_indices_for_light_polarised": {"across c": 2.264, "along c": 2.416}, "miller_ratio_pm_per_V": 0.017}, "ground_state": {"method": "r²SCAN", "program": "dft", "energy_above_hull_meV_per_atom": 49, "magnetic_order": "none"}, "notes_on_the_results": {"notes": ["Miller's ratio is the powder's d over the cube of the mean linear susceptibility. The run bounds its own numerical error at 0.02 pm/V in an entry of d.", "The remaining notes are on the crystal's structure and ground state.", "Another structure of this formula, one from the Materials Project in space group Cmmm, lies 24 meV per atom below the crystal."]}, "run_times": {"this_property": ["r²SCAN DFPT Raman tensors and χ⁽²⁾ with their ground state (12 atoms, 4×4×4 k-mesh, further k-points of its own for the field's response): 53 s on 16 vCPUs (AMD EPYC)."]}}